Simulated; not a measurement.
{"formula": "AgTeO2F", "space_group": "P2_1/m", "property": "spin–orbit splittings at the band edges", "method": {"name": "r²SCAN with spin–orbit coupling", "program": "dft", "known_error": "In our tests on 11 semiconductors with no atom heavier than tellurium, r²SCAN's split-off energies were typically 5% under the measured ones (in Carrier and Wei, arXiv:cond-mat/0403409), while its gaps are usually too narrow, and its spin splittings have had only one test against measurement (Sakano et al., arXiv:1205.3005)."}, "notes": ["The bands, and so the gap, were made self-consistent with spin–orbit coupling, with no atom moved.", "The crystal has an inversion, which with time reversal keeps every level twofold, so no band's spins are split.", "Coordinates of k are in the reciprocal axes of the conventional cell.", "The remaining notes are on the crystal's structure and ground state.", "r²SCAN+rVV10 puts Cu's and Ag's filled d levels too high, so such a compound's gap is typically 0.8 to 1.5 eV too narrow, and can close."], "caution": "The crystal's structure or ground state is in some doubt; see the notes after the results.", "values": {"r²SCAN_gap_without_the_coupling_eV": 1.85, "r²SCAN_gap_with_the_coupling_eV": 1.8, "valence_top_at": "zone-boundary point k = (0, 0, 0.5)", "conduction_bottom_at": "zone-boundary point k = (0, 0, 0.5)", "valence_spin_splitting_meV": 0, "valence_spin_splitting_coefficient_α_eV_Å": 0, "conduction_spin_splitting_meV": 0, "conduction_spin_splitting_coefficient_α_eV_Å": 0}, "structure": {"cell": {"a": 5.474, "b": 4.066, "c": 7.017, "beta": 89.06}, "sites": [["Ag", "2e", 0.2242, 0.25, 0.118], ["Te", "2e", 0.2032, 0.25, 0.6109], ["O", "2e", 0.897, 0.25, 0.4299], ["O", "2e", 1.0034, 0.25, 0.8223], ["F", "2e", 0.4886, 0.25, 0.8188]], "relaxed_in": "r²SCAN+rVV10", "starting_structure": "a calculated one from the Alexandria database"}, "ground_state": {"method": "r²SCAN+rVV10", "program": "dft", "energy_above_hull_meV_per_atom": 134, "magnetic_order": "none"}, "notes_on_the_results": {"notes": ["Without the coupling, neither edge is a threefold level that lies clear of the other bands, so no split-off energy is given.", "The remaining notes are on the crystal's structure and ground state.", "The crystal's strongest bonds, judged by their lengths, formed layers before its relaxation, and now form a three-dimensional network."]}, "run_times": {"this_property": ["r²SCAN single point, 2 runs (10 atoms): 8 s (72 k-points) and 15 s (240 k-points) on 4 vCPUs (AMD EPYC).", "r²SCAN single point with band energies, 2 runs (10 atoms, 72 k-points): 9 s (bands at 11 k-points) and 15 s (bands at 124 k-points) on 4 vCPUs (AMD EPYC).", "r²SCAN+SOC single point with band energies (10 atoms, 72 k-points, with a search for the band edges over many further k-points): 9 s on 16 vCPUs (AMD EPYC).", "Together these used 5.5 vCPU-minutes."]}}